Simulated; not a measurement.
{"formula": "TiFe2Ir", "space_group": "F-43m", "property": "orbital make-up of the electronic states", "method": {"name": "r²SCAN, with Löwdin's projections of the states", "program": "our DFT code", "known_error": "In our tests on 61 crystals, our DFT code and VASP agreed within 0.05 eV on a centre and 1 point on a share nine times in ten, but another choice of orbitals often changes a share by 10 to 60% of itself, and typically moves a centre by 0.1 eV, or by 0.3 for an early metal's d and 0.7 for a metal's p."}, "notes": ["Our DFT code projects the states on free atoms' orbitals, made orthogonal by Löwdin's method, and our own script averages over energy, so counts and shares are approximate.", "A shell's centre is the mean energy of the middle 80% of its filled states, over all its element's atoms, and its marks are the means around their 10% and 90% points. Its count includes its share of the bonds, so a formally empty shell has one too.", "Energies are from the Fermi level, and states are counted down to −12 eV, or −17 for Ti 3d. A shell may have gaps between its marks, so its centre is a mean and needn't be a level. Weight in a distant band can pull a mark far out, and the centre too.", "Densities of states are of both spins, and are converged to about 5%, except beside narrow peaks and in dips. Those at the Fermi level are averaged over about 0.1 eV, so beside a steep edge they take in its tail.", "The rest of the states lies in shells that aren't named, such as most elements' outer s, or in no orbital, as between the atoms. Most metals' empty p shells aren't projected on, so their neighbours' counts and shares take in part of that weight.", "These states are calculated without spin–orbit coupling, which would split Ir 5d.", "The remaining notes are on the crystal's structure and ground state.", "r²SCAN puts the magnetic metals Cr, Fe and Co too low in energy beside many of their compounds, so one that has been made can seem unstable, most of all where that element is among its competing phases.", "r²SCAN can give a metal moments that are too large, or that the real one lacks, and can choose the wrong order."], "values": {"filled_shells": {"Ti 3d": {"electrons_per_atom": 2.9, "centre_eV": -2.63, "lower_mark_eV": -5.2, "upper_mark_eV": -0.7}, "Fe 3d": {"electrons_per_atom": 6.7, "centre_eV": -2.69, "lower_mark_eV": -4.9, "upper_mark_eV": -0.9}, "Ir 5d": {"electrons_per_atom": 8.0, "centre_eV": -3.67, "lower_mark_eV": -5.3, "upper_mark_eV": -1.6}}, "states_at_the_fermi_level_per_eV_per_atom": 0.34, "mean_states_per_eV_per_atom_in_ranges_from_the_fermi_level": {"−1.5 to 0 eV": 0.97, "−0.3 to 0 eV": 0.39, "0 to 0.3 eV": 0.35, "0 to 1.5 eV": 0.95}, "shares_at_the_fermi_level_percent": {"Fe 3d": 43, "Ti 3d": 20, "Ir 5d": 13, "the rest": 24}, "states_at_the_fermi_level_per_eV_per_atom_of_its_element": {"Ti 3d": 0.27, "Fe 3d": 0.29, "Ir 5d": 0.18}}, "structure": {"cell": {"a": 5.983}, "sites": [["Ti", "4a", 0, 0, 0], ["Fe", "4b", 0.5, 0.5, 0.5], ["Fe", "4c", 0.25, 0.25, 0.25], ["Ir", "4d", 0.75, 0.75, 0.75]], "relaxed_in": "r²SCAN", "starting_structure": "a calculated one from the Open Quantum Materials Database"}, "ground_state": {"method": "r²SCAN", "program": "our DFT code", "energy_above_hull_meV_per_atom": 51, "magnetic_order": "ferromagnetic"}, "notes_on_the_results": {"notes": ["Within 1.5 eV of the Fermi level the density of states, per eV and atom and averaged over about 0.1 eV, is highest (1.67) at +1.30 eV. Within 1.5 eV of the Fermi level it is lowest (0.31) at +0.05 eV."]}, "run_times": {"this_property": ["Our DFT code, r²SCAN single point with density of states (4 atoms, 10×10×10 k-mesh, 19×19×19 k-mesh for the density of states, spin-polarised): 49 s on 4 vCPUs (AMD EPYC)."]}}